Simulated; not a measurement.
{"formula": "Ba4Ge3S9Cl2", "space_group": "P6_3", "property": "relaxed structure and ground state", "method": {"name": "LDA", "program": "dft", "in_general": "The crystal is relaxed with density functional theory in a plane-wave PAW code, using LDA, the local density approximation, with spin. DFT starts from a learned potential's guess (PET-MAD or PET-OMat) where that lies near the starting structure, and from the starting structure too where the guess goes far. A few collinear magnetic orders are tried wherever a moment survives, and the relaxation keeps the starting symmetry unless such an order lowers it. All this is at 0 K, for perfectly ordered crystals, without zero-point energy, spin–orbit coupling, a Hubbard U or long-range dispersion forces.", "caveats": ["Its PAW files were made for PBE, and in tests two programs' LDA formation energies typically differed by 0.01 eV per atom, and by 0.02 in oxides."]}, "structure": {"cell": {"a": 9.577, "c": 11.817}, "sites": [["Ba", "2b", "1/3", "2/3", 0], ["Ba", "6c", 0.0748, 0.3287, 0.6845], ["Ge", "6c", 0.1129, 0.4428, 0.3531], ["S", "6c", 0.0762, 0.7609, 0.9414], ["S", "6c", 0.0832, 0.421, 0.1711], ["S", "6c", 0.11, 0.6629, 0.4185], ["Cl", "2a", 0, 0, 0.229], ["Cl", "2b", "1/3", "2/3", 0.7429]], "relaxed_in": "LDA", "starting_structure": "a measured one from the Crystallography Open Database", "before_relaxation": {"space_group": "P6_3", "cell": {"a": 9.82, "c": 12.054}, "sites": [["Ba", "2b", "1/3", "2/3", 0], ["Ba", "6c", 0.0785, 0.329, 0.6831], ["Ge", "6c", 0.1159, 0.4481, 0.3511], ["S", "6c", 0.0699, 0.7499, 0.9385], ["S", "6c", 0.0866, 0.4256, 0.173], ["S", "6c", 0.1166, 0.6652, 0.4149], ["Cl", "2a", 0, 0, 0.2071], ["Cl", "2b", "1/3", "2/3", 0.7396]]}}, "values": {"volume_Å3_per_atom": 26.08, "density_g_per_cm3": 3.99, "formation_energy_eV_per_atom": -1.464, "band_gap_eV": 2.42, "least_direct_gap_eV": 2.44, "magnetic_order": "none"}, "measured": ["Measured at an unlisted temperature: a = 9.820 Å and c = 12.054 Å (Liu et al., Dalton Transactions, 2017; COD 7041862). The relaxed volume is 6.8% smaller. In the measured cell, the relaxed fractional coordinates put every atom within 0.24 Å of its measured place."], "notes_on_the_results": {"notes": ["Relaxed Ba₄Ge₃S₉Cl₂: space group P6_3, 36 atoms in the primitive cell, 26.08 Å³ per atom, 3.99 g/cm³", "Neighbours: Ba1 has 1 Cl at 3.04 Å and 6 S (3 at 3.09 and 3 at 3.12 Å) [3 more S at 3.94 Å]. Ba2 has 2 Cl at 2.91 and 3.01 Å and 7 S at 3.14 to 3.82 Å [1 more S at 4.38 Å]. Ge has 4 S (1 at 2.15, 1 at 2.17 and 2 at 2.26 Å) [GeS₄ tetrahedron, angles 102 to 115°]. S1 has 1 Ge at 2.15 Å and 3 Ba (1 at 3.09, 1 at 3.14 and 1 at 3.45 Å). S2 has 1 Ge at 2.17 Å and 4 Ba at 3.12 to 3.45 Å. S3 has 2 Ge at 2.26 Å (109° apart) and 3 Ba (1 at 3.31, 1 at 3.82 and 1 at 3.94 Å). Cl1 has 3 Ba at 2.91 Å. Cl2 has 4 Ba (3 at 3.01 and 1 at 3.04 Å). The shortest Ge–Ge distance is 3.69 Å and Ba–Ge 3.91 Å.", "Formation energy: −1.464 eV per atom, from bcc Ba (space group Im-3m), Ge (space group Fd-3m), orthorhombic S₈ (space group Fddd) and Cl₂ molecules.", "Magnetism: no moments survive from a start with parallel spins.", "Band gap (LDA): 2.42 eV, indirect, from M to Γ. The least direct gap is 2.44 eV, at Γ."]}, "run_times": {"this_calculation": ["The learned potential PET-MAD, first guess at the structure, which DFT may not use (36 atoms): 14 s on 4 vCPUs (AMD EPYC).", "LDA single point (36 atoms, 18 k-points, spin-polarised): 85 s on 4 vCPUs (Intel Xeon).", "LDA single point (36 atoms, 4×4×4 k-mesh): 16 s on 16 vCPUs (AMD EPYC).", "LDA relaxation (36 atoms, 18 k-points, 7 steps): 37 s on 16 vCPUs (AMD EPYC).", "LDA single point with band energies, 2 runs (36 atoms, 18 k-points): 32 s (bands at 27 k-points) and 44 s (bands at 36 k-points) on 16 vCPUs (AMD EPYC).", "Together these used 41 vCPU-minutes."]}}